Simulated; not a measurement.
{"formula": "Ba3Au2Al7", "space_group": "R-3m", "property": "optical response and colour of a metal", "method": {"name": "r²SCAN", "program": "dft", "known_error": "In our tests on 21 metals, its reflectance near 633 nm missed the measured one by 4 percentage points in the median, but by 19 to 28 in copper, TiN and AuAl₂, and in an earlier test by 38 in VN."}, "notes": ["The spectrum is that of independent particles, without local fields or spin–orbit coupling. The free electrons' damping isn't calculated, but taken as 0.1 eV. The transitions between bands are smeared by 0.1 eV, and their lifetimes, which would smooth peaks and dips, are left out.", "A reflectance is a flat surface's at normal incidence, and the colour is that of its mirror reflection in daylight. They and ε are means over polarisations. The film is free-standing and has that mean ε, and the sunlight is AM1.5G. The sphere is far smaller than the wavelength, and a value for a range is a mean over photon energy.", "The lowest plasmon is taken as the first energy at which ε₁ rises through zero with an ε₂ under 2, or under 5 if that zero is sharp. The strongest peak of energy loss can lie far higher. Over 8 eV ε₁ often grazes zero, so the plasmon can be many eV wide, and another zero could have counted. Its energy hasn't been tested against measurement."], "structure": {"cell": {"a": 5.971, "c": 27.484}, "sites": [["Ba", "3a", 0, 0, 0], ["Ba", "6c", 0, 0, 0.1444], ["Au", "6c", 0, 0, 0.3369], ["Al", "3b", 0, 0, 0.5], ["Al", "18h", 0.1627, 0.8373, 0.2571]], "relaxed_in": "r²SCAN", "starting_structure": "a calculated one from the Alexandria database"}, "values": {"unscreened_plasma_energy_of_free_electrons_eV": 4.35, "least_unscreened_plasma_energy_over_polarisations_eV": 4.25, "polarisation_of_plasmon_and_onset": "none, as they are those of the mean ε", "lowest_plasmon_eV": 11.15, "interband_onset_eV": null, "reflectance_percent": {"450 nm": 57, "550 nm": 58, "633 nm": 60, "650 nm": 61}, "permittivity_at_633_nm": {"ε1": -6.1, "ε2": 19}, "interband_ε2": {"0.5 eV": 67, "0.75 eV": 54, "1 eV": 40, "1.25 eV": 28, "1.5 eV": 23, "2 eV": 18, "3 eV": 13, "5 eV": 4.7}, "plasmonic_quality_−ε1/ε2_at_633_nm": 0.32, "colour_CIELAB": {"L*": 81, "a*": 1, "b*": 1, "C*": 1}, "sunlight_absorbed_by_an_opaque_piece_percent": 36, "daylight_through_a_10_nm_film_percent": 24, "width_of_hyperbolic_range_eV": 0.0, "absorption_of_a_small_sphere_in_water_um2_per_um3": {"400 to 700 nm": 16, "700 to 1350 nm": 5.0}, "mean_interband_ε2_from_800_to_2500_nm": 40}, "ground_state": {"method": "r²SCAN", "program": "dft", "energy_above_hull_meV_per_atom": 101, "magnetic_order": "none"}, "notes_on_the_results": {"notes": ["The free electrons' plasma energy is 4.35 eV (4.4 across c and 4.3 along c). With the transitions between bands, the lowest plasmon lies at 11.15 eV, where the mean ε₁ rises through zero and ε₂, with the free electrons' part, is 0.78.", "The mean ε₂ of the transitions between bands is already over 1 at 0.3 eV, the lowest energy that is looked at, so no onset is given. A clear window, in which it stays under 1 just above the plasmon, is looked for only where the plasmon lies under 5 eV.", "At 633 nm, depending on the polarisation, it reflects 59% across c and 62% along c, a contrast of 2 points by the unrounded values.", "The absorption of a small sphere of it in water has no strong, clear peak between 0.5 and 5 eV, but rises to 112 μm² per μm³ by 5 eV. The sphere's plasmon needs ε₁ near −3.5 and a small ε₂."]}, "run_times": {"this_property": ["r²SCAN single point with independent-particle optics (12 atoms, 242 k-points, 121-point k-mesh for the optics, 141 bands, k·p interpolation between the k-points): 55 s on 4 vCPUs (Intel Xeon)."]}}